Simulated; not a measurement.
{"formula": "NaH4I", "space_group": "Immm", "property": "effective masses", "method": {"name": "r²SCAN+rVV10 without spin–orbit coupling or phonons, as the bare bands' conductivity masses, averaged over each edge's carriers at 300 K", "program": "The DFT code and BoltzTraP2 26.3.1", "known_error": "In our tests against HSE06 with spin–orbit coupling, r²SCAN's mean masses were 8% off for the electrons of 12 semiconductors and 13% off for the holes of nine, which were mostly too light."}, "notes": ["The layers lie in the ab plane.", "A carrier's mass is the harmonic mean over directions.", "The distance to the next band is the least at one k-point, among the states within 0.1 eV of the edge.", "Spin–orbit coupling on its heavy atoms can change the masses markedly.", "Values are capped at 50 mₑ. A heavier mass is only rough, and the interpolation's noise can make it far too light.", "Coordinates of k are in the reciprocal axes of the conventional cell.", "The remaining notes are on the crystal's structure and ground state.", "The gap in r²SCAN+rVV10 is typically 20 to 30% too narrow, by our tests.", "With spin–orbit coupling a gap in r²SCAN+rVV10 is usually too narrow, so it needn't be nearer the real one than the gap without."], "caution": "Some of these results are doubtful; see the notes after them.", "structure": {"cell": {"a": 4.362, "b": 4.407, "c": 12.831}, "sites": [["Na", "2a", 0, 0, 0], ["H", "8l", 0, 0.0846, 0.1971], ["I", "2c", 0.5, 0.5, 0]], "relaxed_in": "r²SCAN+rVV10", "starting_structure": "a calculated one from the Alexandria database"}, "values": {"electron_mass_mₑ": 0.7, "electron_masses_by_direction_mₑ": {"along b": 0.6, "along a": 0.68, "along c": 0.85}, "electron_mass_within_layers_mₑ": 0.64, "electron_density_of_states_mass_mₑ": 1.2, "effective_density_of_conduction_states_at_300_K_per_cm3": 3.1e+19, "conduction_bottom_at": "zone-boundary point k = (0.5, 0.5, 0)", "distance_to_the_next_conduction_band_eV": 0.55, "hole_mass_mₑ": 1.1, "hole_masses_by_direction_mₑ": {"along a": 0.45, "along b": 2.0, "along c": "over 50"}, "hole_mass_within_layers_mₑ": 0.74, "hole_density_of_states_mass_mₑ": 5.4, "effective_density_of_valence_states_at_300_K_per_cm3": 3.1e+20, "valence_top_at": "zone-boundary point k = (0, 0.5, 0.5)", "distance_to_the_next_valence_band_eV": 0.31}, "ground_state": {"method": "r²SCAN+rVV10", "program": "dft", "energy_above_hull_meV_per_atom": 47, "magnetic_order": "none"}, "notes_on_the_results": {"notes": ["Holes, whose edge lies at the zone-boundary point k = (0, 0.5, 0.5): 0.45 mₑ along a, 2.05 along b and over 1900 along c, with a harmonic mean of 1.11. Within the layers the mass runs from 0.45 mₑ along a to 2.05 along b, with a harmonic mean of 0.74. Their density-of-states mass, with all bands and valleys, is 5.39 mₑ. At the edge's own wavevector, the next band lies 0.49 eV lower. Among the states within 0.1 eV of the edge, that vertical distance falls to about 0.31 eV.", "With spin–orbit coupling the valence top is at Γ, so the holes' masses may differ from these.", "A check of the slopes at some points suggests that the interpolation makes the holes about 11% too light.", "The remaining notes are on the crystal's structure and ground state.", "The crystal's relaxation began in space group P-1 with 6 atoms in the primitive cell, and ended within 0.03 Å of the higher symmetry of space group Immm."]}, "run_times": {"this_property": ["r²SCAN+rVV10 single point with band energies, 5 runs (6 atoms, 96 k-points): from 6 s (bands at 242 k-points) to 7 s (bands at 320 k-points) on 16 vCPUs (Intel Xeon), summing to 32 s.", "r²SCAN+rVV10 single point with band energies (6 atoms, 96 k-points, bands at 1 k-point): 6 s on 4 vCPUs (Intel Xeon).", "BoltzTraP2, band interpolation and Boltzmann transport (6 atoms, 4 bands, 764 irreducible k-points): 17 s on 4 vCPUs (AMD EPYC).", "Together these used 10 vCPU-minutes."]}}